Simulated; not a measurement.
{"formula": "Bi7Fe3Ti3O21", "space_group": "Cm", "property": "effective masses", "method": {"name": "r²SCAN+U without spin–orbit coupling or phonons, as the bare bands' conductivity masses, averaged over each edge's carriers at 300 K", "program": "The DFT code and BoltzTraP2 26.3.1"}, "notes": ["A carrier's mass is the harmonic mean over directions.", "The distance to the next band is the least at one k-point, among the states within 0.1 eV of the edge.", "Spin–orbit coupling on its heavy atoms can change the masses markedly.", "The moments are held in their order, which a real crystal may have lost at 300 K. Another order, even of nearly the same energy, can halve or double a heavy mass.", "Values are capped at 50 mₑ. A heavier mass is only rough, and the interpolation's noise can make it far too light.", "These masses can depend strongly on the U, and with the same U two codes differed by a quarter in one of our tests. Real carriers in such a crystal may hop as small polarons, which are left out.", "The remaining notes are on the crystal's structure and ground state.", "In our tests on oxides, the gap in r²SCAN with a U missed measured ones by 0.5 eV on average, and was about as often too wide as too narrow.", "With spin–orbit coupling a gap in r²SCAN+U is usually too narrow, so it needn't be nearer the real one than the gap without.", "r²SCAN+U can choose the wrong magnetic order, or give one to a crystal that really has none."], "caution": "Some of these results are doubtful; see the notes after them.", "structure": {"cell": {"a": 5.707, "b": 5.55, "c": 28.331, "beta": 95.35}, "sites": [["Bi", "2a", 0, 0, 0], ["Bi", "2a", 0.0337, 0, 0.1657], ["Bi", "2a", 0.0862, 0, 0.3052], ["Bi", "2a", 0.1584, 0, 0.4589], ["Bi", "2a", 0.2425, 0, 0.6014], ["Bi", "2a", 0.3242, 0, 0.7426], ["Bi", "2a", 0.4475, 0, 0.9118], ["Fe", "2a", 0.4874, 0, 0.2409], ["Fe", "2a", 0.6211, 0, 0.5219], ["Fe", "2a", 0.7017, 0, 0.6639], ["Ti", "2a", 0.4377, 0, 0.0971], ["Ti", "2a", 0.5617, 0, 0.3809], ["Ti", "2a", 0.7888, 0, 0.8109], ["O", "2a", 0.3747, 0, 0.0341], ["O", "2a", 0.4124, 0, 0.1721], ["O", "2a", 0.4679, 0, 0.3127], ["O", "2a", 0.5329, 0, 0.4486], ["O", "2a", 0.6142, 0, 0.5907], ["O", "2a", 0.694, 0, 0.7328], ["O", "2a", 0.7925, 0, 0.8728], ["O", "4b", -0.0046, 0.2594, 0.7985], ["O", "4b", 0.1498, 0.2407, 0.1078], ["O", "4b", 0.1619, 0.2489, 0.9545], ["O", "4b", 0.1994, 0.2319, 0.2453], ["O", "4b", 0.2586, 0.2414, 0.3798], ["O", "4b", 0.3329, 0.235, 0.5157], ["O", "4b", 0.412, 0.2339, 0.658]], "relaxed_in": "r²SCAN+U (U = 2.5 eV on Fe and 1.4 eV on Ti)", "starting_structure": "a calculated one from the Materials Project"}, "values": {"electron_mass_mₑ": 5.5, "electron_masses_by_direction_mₑ": {"along b": 3.3, "along a": 4.2, "normal to the ab plane": "over 50"}, "electron_density_of_states_mass_mₑ": 2.8, "effective_density_of_conduction_states_at_300_K_per_cm3": 1.2e+20, "distance_to_the_next_conduction_band_of_its_spin_eV": 0.05, "hole_mass_mₑ": 1.1, "hole_masses_by_direction_mₑ": {"along b": 0.53, "along a": 1.1, "normal to the ab plane": "over 50"}, "hole_density_of_states_mass_mₑ": 1.1, "effective_density_of_valence_states_at_300_K_per_cm3": 2.8e+19, "distance_to_the_next_valence_band_of_its_spin_eV": 0.13}, "ground_state": {"method": "r²SCAN+U", "program": "dft", "energy_above_hull_meV_per_atom": 30, "magnetic_order": "antiferromagnetic"}, "notes_on_the_results": {"notes": ["Electrons: 3.28 mₑ along b, 4.22 along a and 41000 normal to the ab plane, with a harmonic mean of 5.53. Their density-of-states mass, with all bands and valleys, is 2.83 mₑ. At the edge's own wavevector, the next band of its spin lies 0.12 eV higher. Among the states within 0.1 eV of the edge, that vertical distance falls to about 0.05 eV.", "Holes: 0.53 mₑ along b, 1.09 along a and over 100000 normal to the ab plane, with a harmonic mean of 1.07. Their density-of-states mass, with all bands and valleys, is 1.08 mₑ. At the edge's own wavevector, the next band of its spin lies 0.13 eV lower. Among the states within 0.1 eV of the edge, that vertical distance is no smaller.", "The magnetic cell is twice as large as the crystal's primitive cell. That folds the bands, so the next band can be the same one, brought from another wavevector.", "The remaining notes are on the crystal's structure and ground state.", "The ground state's band edges weren't searched for again with spin–orbit coupling, so its gap with that may be too wide."], "on_the_method": {"known_error": "We have no test on magnets or on bands as narrow as its electrons', whose masses depend strongly on the functional and the U, and whose real carriers often hop as small polarons."}}, "run_times": {"this_property": ["r²SCAN+U single point with band energies, 8 runs (68 atoms, 40 k-points, spin-polarised): from 63 s (bands at 1 k-point) to 13 min (bands at 160 k-points) on 16 vCPUs (AMD EPYC), summing to 56 min.", "BoltzTraP2, band interpolation and Boltzmann transport (68 atoms, 32 bands, 188 irreducible k-points): 5 s on 4 vCPUs (Intel Xeon).", "Together these used 15 vCPU-hours."]}}